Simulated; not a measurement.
{"material": "amorphous Ta₅₂Ba₁₉Ti₁₇Zr₁₂ oxide", "nominal_atomic_percent": {"Ba": 6.19, "O": 67.43, "Ta": 16.94, "Ti": 5.54, "Zr": 3.91}, "how_its_cells_were_made": "The learned potential PET-MAD-S 1.6 cooled 6 melts of about 100 atoms (starting temperature 3900 to 4400 K) at 85 to 97 K/ps, with its pressure corrected to DFT's, to 45% of their starting temperature, and then to 300 K in a few ps. VASP, in r²SCAN+rVV10 without spin, then relaxed each glass's atoms and volume at 0 K. Springs kept the hot anions from pairing. So fast a quench leaves more disorder than a real glass has, and the composition may really crystallise or unmix.", "cell": "Number 5 of 6. One cell's values scatter about the glass's.", "atoms_in_the_cell": {"Ba": 6, "O": 66, "Ta": 16, "Ti": 6, "Zr": 4}, "structure": {"method": "A learned potential's quench, last relaxed in r²SCAN+rVV10 by our DFT code.", "cubic_cell_side_angstrom": 11.13, "positions_angstrom": {"Ba": [[5.61, 2.18, 2.21], [4.31, 4.18, 7.61], [3.29, 8.46, 9.61], [10.07, 5.74, 4.93], [0.62, 1.81, 7.17], [10.37, 8.02, 1.34]], "O": [[0.92, 0.58, 3.69], [1.01, 5.37, 2.74], [3.3, 10.92, 2.75], [0.74, 8.96, 10.24], [8.93, 9.5, 4.81], [7.82, 0.97, 3.07], [6.48, 5.35, 1.0], [3.99, 4.23, 1.75], [6.19, 7.59, 5.31], [0.23, 4.53, 8.73], [2.59, 5.88, 0.02], [7.66, 0.64, 9.35], [8.82, 4.13, 10.22], [0.61, 8.91, 4.1], [1.74, 6.9, 5.62], [3.64, 6.45, 2.53], [3.8, 8.41, 4.4], [6.69, 3.89, 8.47], [4.74, 7.57, 0.42], [4.87, 0.98, 4.51], [9.13, 1.72, 0.97], [8.28, 7.07, 3.78], [9.36, 5.57, 2.03], [2.43, 2.79, 3.25], [8.01, 9.3, 2.26], [2.47, 5.77, 8.6], [6.79, 10.93, 0.58], [4.27, 10.79, 10.72], [1.07, 4.38, 6.24], [10.59, 10.32, 8.52], [4.9, 4.93, 10.18], [6.81, 2.73, 10.98], [0.62, 10.49, 6.06], [1.95, 0.26, 9.36], [6.15, 5.28, 3.96], [6.2, 9.15, 9.9], [3.69, 5.18, 4.71], [9.64, 10.38, 0.0], [10.76, 1.56, 9.85], [10.72, 6.81, 7.55], [9.83, 1.16, 4.88], [6.12, 7.41, 2.69], [8.55, 3.44, 5.24], [7.76, 3.71, 2.81], [4.54, 7.78, 7.47], [1.07, 0.28, 0.86], [3.44, 1.87, 6.87], [9.59, 7.73, 9.54], [1.54, 8.47, 7.64], [11.0, 5.67, 10.99], [9.09, 2.29, 7.93], [6.29, 2.16, 6.55], [7.52, 6.17, 9.48], [7.74, 7.86, 0.34], [3.6, 10.38, 5.89], [6.23, 10.02, 5.35], [10.46, 3.25, 2.93], [3.29, 1.8, 0.85], [7.49, 8.39, 7.75], [5.48, 10.59, 7.82], [8.8, 4.98, 7.32], [4.91, 1.59, 9.26], [2.52, 3.08, 9.58], [10.1, 10.59, 2.58], [0.94, 3.52, 0.6], [5.77, 9.78, 2.94]], "Ta": [[0.18, 10.96, 10.31], [3.27, 1.34, 10.19], [1.46, 4.61, 10.25], [8.94, 2.43, 3.66], [6.74, 4.48, 10.38], [2.76, 4.66, 3.12], [7.89, 3.3, 7.06], [10.63, 10.51, 4.51], [2.02, 1.07, 2.34], [4.86, 0.87, 6.39], [5.99, 11.1, 9.76], [1.27, 5.94, 7.17], [5.92, 8.8, 6.9], [8.62, 11.1, 1.54], [4.83, 6.72, 4.03], [7.37, 8.78, 4.01]], "Ti": [[7.43, 5.61, 2.64], [4.44, 10.27, 4.09], [4.31, 5.81, 0.66], [11.09, 8.64, 8.59], [7.74, 7.94, 9.64], [10.86, 4.58, 1.62]], "Zr": [[8.81, 2.1, 10.13], [6.18, 8.87, 1.04], [9.65, 5.65, 9.07], [1.98, 8.94, 5.63]]}}, "density": {"method": "The volume that VASP's r²SCAN+rVV10 gave after the learned potential's quench.", "known_error": "It was 4% from the measured density (root mean square) in 45 oxide glasses and dense films.", "g_per_cm3": 6.54}, "thermal_conductivity": {"method": "Calculated by the harmonic theory of Allen and Feldman, in r²SCAN+rVV10 without spin, by our plane-wave PAW DFT code. That relaxed the cell's atoms again at its volume, to 0.003 eV/Å, and found its force constants by perturbation theory, at 500 eV and Γ. They were interpolated to 4×4×4 wavevectors, with the long-ranged forces of the Born charges. A mode's diffusivity sums its couplings to the others by the heat flux, and we gave that sum's delta function a Gaussian's standard deviation of 1.1 meV, which is four spacings of the lower half of the modes. The modes have Bose–Einstein statistics, and the structure is frozen at every temperature. Anharmonicity, the long free paths of sound waves, any electrons' heat and a film's interfaces are left out.", "known_error": "It usually reads low, and it failed its check on films. For about 55 bulk oxide glasses at room temperature, it gave a median 0.8 of the measured value, and 0.65 to 1.1 for eight in ten. About a quarter of those were measured as diffusivities, which we multiplied by our own heat capacities. For 19 oxide and nitride films the median was 0.8 too, but that range was 0.5 to 1.6, and it predicted the changes between one laboratory's films no better than assuming none. In–Zn and In–Ga–Zn oxides read 0.45 to 0.75, and no oxide of Hf or Zr could be checked. Other temperatures are nearly unchecked, and the cold values can be much lower still, as Si₃N₄'s was at 100 K.", "at_300_k_w_per_m_k": 0.67, "along_x_y_and_z_at_300_k_w_per_m_k": [0.727, 0.637, 0.646], "by_temperature_w_per_m_k": {"100 K": 0.328, "150 K": 0.453, "200 K": 0.548, "250 K": 0.619, "300 K": 0.67, "400 K": 0.735, "500 K": 0.772, "600 K": 0.795}}, "dielectric_response": {"method": "Perturbation theory in r²SCAN+rVV10 by our DFT code, on a shifted 2×2×2 mesh, with the ions' part from the harmonic modes at Γ. One soft mode can dominate that part in a cell.", "known_error": "These weren't themselves checked against measurements. In 356 oxide cells both constants were a median 2% above those of a method in VASP, whose static constant erred by about 25% against measured oxides. That one was 1.6 to 1.8 times too high for five of nine films with much La or Zr, and only 0.4 to 0.6 of the four highest measured constants, those of Nb₂O₅, SrTa₂O₆, LaLuO₃ and a bismuth borate.", "electronic_dielectric_constant": 4.29, "static_dielectric_constant": 21.2, "mean_born_charges_e": {"Ba": 2.87, "O": -2.47, "Ta": 5.96, "Ti": 4.92, "Zr": 5.24}}, "run_times": ["r²SCAN+rVV10 relaxation, perturbation theory with a field and Allen–Feldman sums in our DFT code (98 atoms): 610 s on 16 vCPUs (AMD EPYC)."]}